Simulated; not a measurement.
{"formula": "Rb2TeI4", "space_group": "I4/mmm", "property": "effective masses", "method": {"name": "r²SCAN+rVV10 without spin–orbit coupling or phonons, as the bare bands' conductivity masses, averaged over each edge's carriers at 300 K", "program": "The DFT code and BoltzTraP2 26.3.1", "known_error": "We have no test on bands as narrow as its holes', whose masses depend strongly on the functional, and whose real carriers often hop as small polarons, while in our tests the electrons' masses of 12 semiconductors were 8% off HSE06's."}, "notes": ["A carrier's mass is the harmonic mean over directions.", "The distance to the next band is the least at one k-point, among the states within 0.1 eV of the edge.", "Spin–orbit coupling on its heavy atoms can change the masses markedly.", "Values are capped at 50 mₑ. A heavier mass is only rough, and the interpolation's noise can make it far too light.", "Coordinates of k are in the reciprocal axes of the conventional cell.", "The remaining notes are on the crystal's structure and ground state.", "The gap of a halide in r²SCAN+rVV10 is typically 25 to 35% too narrow, by our tests."], "structure": {"cell": {"a": 8.342, "c": 9.216}, "sites": [["Rb", "4d", 0, 0.5, 0.25], ["Te", "2a", 0, 0, 0], ["I", "8h", 0.2529, 0.2529, 0]], "relaxed_in": "r²SCAN+rVV10", "starting_structure": "a calculated one from the Alexandria database"}, "values": {"electron_mass_mₑ": 0.51, "electron_masses_by_direction_mₑ": {"in the ab plane": 0.34, "along c": 14}, "electron_density_of_states_mass_mₑ": 2.3, "effective_density_of_conduction_states_at_300_K_per_cm3": 8.7e+19, "conduction_bottom_at": "near k = (0.51, 0, 0)", "distance_to_the_next_conduction_band_eV": 0.87, "hole_mass_mₑ": 4.4, "hole_masses_by_direction_mₑ": {"in the ab plane": 3.0, "along c": "over 50"}, "hole_density_of_states_mass_mₑ": 7.5, "effective_density_of_valence_states_at_300_K_per_cm3": 5.1e+20, "valence_top_at": "zone-boundary point k = (0.5, 0.5, 0.5)", "distance_to_the_next_valence_band_eV": 0.57}, "ground_state": {"method": "r²SCAN+rVV10", "program": "dft", "energy_above_hull_meV_per_atom": 31, "magnetic_order": "none"}, "notes_on_the_results": {"notes": ["Holes, whose edge lies at the zone-boundary point k = (0.5, 0.5, 0.5): 3.00 mₑ in the ab plane and 72 along c, with a harmonic mean of 4.40. Their density-of-states mass, with all bands and valleys, is 7.48 mₑ. At the edge's own wavevector, the next band lies 0.58 eV lower. Among the states within 0.1 eV of the edge, that vertical distance falls to about 0.57 eV."]}, "run_times": {"this_property": ["r²SCAN+rVV10 single point with band energies (7 atoms, 3×3×3 k-mesh, bands at 27 k-points): 14 s on 4 vCPUs (Intel Xeon).", "r²SCAN+rVV10 single point with band energies, 5 runs (7 atoms, 3×3×3 k-mesh): from 6 s (bands at 163 k-points) to 16 s (bands at 253 k-points) on 16 vCPUs, summing to 45 s.", "BoltzTraP2, band interpolation and Boltzmann transport (7 atoms, 3 bands, 660 irreducible k-points): 14 s on 4 vCPUs (AMD EPYC).", "Together these used 14 vCPU-minutes."]}}